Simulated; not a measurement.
{"formula": "TiPd7Cu4", "space_group": "P-3m1", "property": "optical response and colour of a metal", "method": {"name": "r²SCAN", "program": "dft", "known_error": "In our tests on 21 metals, its reflectance near 633 nm missed the measured one by 4 percentage points in the median, but by 19 to 28 in copper, TiN and AuAl₂, and in an earlier test by 38 in VN."}, "notes": ["The spectrum is that of independent particles, without local fields or spin–orbit coupling. The free electrons' damping isn't calculated, but taken as 0.1 eV. The transitions between bands are smeared by 0.1 eV, and their lifetimes, which would smooth peaks and dips, are left out.", "A reflectance is a flat surface's at normal incidence, and the colour is that of its mirror reflection in daylight. They and ε are means over polarisations. The film is free-standing and has that mean ε, and the sunlight is AM1.5G. The sphere is far smaller than the wavelength, and a value for a range is a mean over photon energy.", "r²SCAN puts the filled d bands of Cu too high, so any transitions from them begin too low, in a true metal by some tenths of an eV.", "The lowest plasmon is taken as the first energy at which ε₁ rises through zero with an ε₂ under 2, or under 5 if that zero is sharp."], "values": {"unscreened_plasma_energy_of_free_electrons_eV": 3.57, "least_unscreened_plasma_energy_over_polarisations_eV": 3.12, "polarisation_of_plasmon_and_onset": "across c", "lowest_plasmon_eV": null, "interband_onset_eV": null, "reflectance_percent": {"450 nm": 60, "550 nm": 64, "633 nm": 67, "650 nm": 66}, "permittivity_at_633_nm": {"ε1": -11, "ε2": 29}, "interband_ε2": {"0.5 eV": 78, "0.75 eV": 51, "1 eV": 42, "1.25 eV": 36, "1.5 eV": 42, "2 eV": 27, "3 eV": 12, "5 eV": 6.1}, "plasmonic_quality_−ε1/ε2_at_633_nm": 0.38, "colour_CIELAB": {"L*": 84, "a*": 1, "b*": 4, "C*": 4}, "sunlight_absorbed_by_an_opaque_piece_percent": 34, "daylight_through_a_10_nm_film_percent": 20, "width_of_hyperbolic_range_eV": 0.0, "absorption_of_a_small_sphere_in_water_um2_per_um3": {"400 to 700 nm": 15, "700 to 1350 nm": 3.7}, "mean_interband_ε2_from_800_to_2500_nm": 47}, "structure": {"cell": {"a": 4.285, "c": 10.487}, "sites": [["Ti", "1a", 0, 0, 0], ["Pd", "1b", 0, 0, 0.5], ["Pd", "2c", 0, 0, 0.2374], ["Pd", "2d", "1/3", "2/3", 0.0828], ["Pd", "2d", "1/3", "2/3", 0.3486], ["Cu", "2d", "1/3", "2/3", 0.5922], ["Cu", "2d", "1/3", "2/3", 0.829]], "relaxed_in": "r²SCAN", "starting_structure": "a calculated one from the Alexandria database"}, "ground_state": {"method": "r²SCAN", "program": "dft", "energy_above_hull_meV_per_atom": 73, "magnetic_order": "none"}, "notes_on_the_results": {"notes": ["The free electrons' plasma energy is 3.57 eV (3.8 across c and 3.1 along c). The plasmon is given for light polarised across c, where the crystal conducts best. That polarisation's ε₁ first rises through zero at 7.88 eV, but with an ε₂ of 2.1 that is too damped to count as a plasmon. With such a loss a zero counts only if its width is under a fifth of its energy, and this one's width is 3.45 eV. That polarisation has no plasmon up to 24 eV.", "For light polarised across c, the ε₂ of the transitions between bands is already over 1 at 0.3 eV, the lowest energy that is looked at, so no onset is given.", "At 633 nm, depending on the polarisation, it reflects 64% across c and 71% along c, a contrast of 7 points.", "The absorption of a small sphere of it in water has no strong, clear peak between 0.5 and 5 eV, but rises to 86 μm² per μm³ by 5 eV. The sphere's plasmon needs ε₁ near −3.5 and a small ε₂.", "From 0.80 eV to 1.48 eV, ε₁ is negative for one polarisation and positive for another, and that is the widest of several such stretches. But to count as hyperbolic it has to be larger in size than ε₂ in both, and no such range is 0.05 eV wide. Within that stretch it comes nearest at 1.12 eV, where ε is −15 + 40i across c and 19 + 35i along c."]}, "run_times": {"this_property": ["r²SCAN single point with independent-particle optics (12 atoms, 450 k-points, 201 bands, k·p interpolation between the k-points): 2.7 min on 4 vCPUs (Intel Xeon)."]}}